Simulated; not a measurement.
{"formula": "HfTi2Pd4As4", "space_group": "Pm", "property": "relaxed structure and formation energy", "method": {"name": "r²SCAN", "program": "dft", "known_error": "On compounds other than oxides and halides in our tests, it missed measured formation enthalpies by 0.06 eV per atom and volumes by 1.6% on average. Its competing phases and elements may have used any of our builds. Put on one zero, their energies agreed within 0.13 meV per atom in nine of ten, but about one magnetic run in fifty ended in another state."}, "notes": ["A learned potential took the relaxation's first steps, and DFT finished it. No distortion of lower symmetry was looked for, except any that an order of spins or orbitals brings, so the crystal may be unstable against one.", "The values with spin–orbit coupling rest on a further run, with no atom moved. All the others leave it out.", "The hull is built from a list of measured and predicted phases of these elements, in the same method. Most of those were relaxed by a learned potential and then loosely by DFT, which in a few left the potential's cell as it was.", "In our tests the cohesive energies of 22 transition metals missed by 0.4 eV per atom on average, and a compound carries its elements' errors in proportion.", "The states at the Fermi level are averaged over about 0.1 eV.", "A label such as Ti1 counts that element's sites, in the structure's order.", "Our list of phases has no other structure of this formula, so none was compared."], "structure": {"cell": {"a": 6.401, "b": 3.852, "c": 7.615, "beta": 90.65}, "sites": [["Hf", "1a", 0, 0, 0], ["Ti", "1b", 0.0861, 0.5, 0.379], ["Ti", "1b", 0.5797, 0.5, 0.5044], ["Pd", "1a", 0.3962, 0, 0.2529], ["Pd", "1a", 0.9058, 0, 0.6301], ["Pd", "1b", 0.1802, 0.5, 0.7515], ["Pd", "1b", 0.6894, 0.5, 0.1229], ["As", "1a", 0.3154, 0, 0.5697], ["As", "1a", 0.8019, 0, 0.3202], ["As", "1b", 0.2844, 0.5, 0.0701], ["As", "1b", 0.7546, 0.5, 0.8038]], "relaxed_in": "r²SCAN", "before_relaxation": {"source": "a calculated one from the Open Quantum Materials Database", "space_group": "Pm", "cell": {"a": 6.388, "b": 3.884, "c": 7.662, "beta": 90.6}, "sites": [["Hf", "1a", 0, 0, 0], ["Ti", "1b", 0.0844, 0.5, 0.3775], ["Ti", "1b", 0.5784, 0.5, 0.5024], ["Pd", "1a", 0.3941, 0, 0.2521], ["Pd", "1a", 0.9027, 0, 0.6315], ["Pd", "1b", 0.1824, 0.5, 0.7506], ["Pd", "1b", 0.6914, 0.5, 0.123], ["As", "1a", 0.3148, 0, 0.5702], ["As", "1a", 0.8013, 0, 0.3208], ["As", "1b", 0.2861, 0.5, 0.0686], ["As", "1b", 0.7508, 0.5, 0.8033]]}}, "values": {"formation_energy_eV_per_atom": -0.783, "energy_above_hull_meV_per_atom": 19, "cohesive_energy_eV_per_atom": 4.75, "band_gap_eV": 0.0, "states_at_fermi_level_per_eV_per_atom": 0.14, "unenhanced_sommerfeld_coefficient_mJ_per_K2_per_mol_of_atoms": 0.34, "density_g_per_cm3": 8.84, "volume_Å3_per_atom": 17.07, "magnetic_order": "none", "formation_energy_with_spin_orbit_eV_per_atom": -0.78, "band_gap_with_spin_orbit_eV": 0.0, "states_at_fermi_level_with_spin_orbit_per_eV_per_atom": 0.14, "dimensions_of_bonding": 3, "is_polar": true, "nearest_neighbours_Å": {"Pd–As": 2.44, "Ti–As": 2.53, "Hf–As": 2.7}, "neighbours": {"Hf": "5 As (2 at 2.70, 1 at 2.76 and 2 at 2.89 Å), 6 Pd at 2.87 to 3.17 Å and 2 Ti at 3.51 Å", "Ti1": "5 As (2 at 2.68, 1 at 2.69 and 2 at 2.82 Å), 6 Pd at 2.89 to 3.18 Å, 2 Ti at 3.29 and 3.39 Å and 2 Hf at 3.51 Å", "Ti2": "5 As (1 at 2.53, 2 at 2.61 and 2 at 2.78 Å), 6 Pd at 2.95 to 3.19 Å and 2 Ti at 3.29 and 3.39 Å", "Pd1": "4 As (1 at 2.47, 2 at 2.48 and 1 at 2.64 Å), 2 Pd at 2.87 Å, 4 Ti (2 at 2.94 and 2 at 2.95 Å) and 1 Hf at 3.17 Å [PdAs₄ tetrahedron, angles 92 to 119°]", "Pd2": "4 As (1 at 2.44, 2 at 2.53 and 1 at 2.67 Å), 2 Pd at 2.76 Å, 1 Hf at 2.87 Å and 4 Ti (2 at 2.96 and 2 at 2.99 Å) [PdAs₄ tetrahedron, angles 95 to 118°]", "Pd3": "4 As (1 at 2.51, 2 at 2.53 and 1 at 2.76 Å), 2 Pd at 2.76 Å, 2 Ti at 2.89 and 3.19 Å and 2 Hf at 2.94 Å [PdAs₄ tetrahedron, angles 96 to 116°]", "Pd4": "4 As (1 at 2.47, 2 at 2.54 and 1 at 2.62 Å), 2 Pd at 2.87 Å, 2 Hf at 2.93 Å and 2 Ti at 3.00 and 3.18 Å", "As1": "4 Pd (1 at 2.47, 2 at 2.53 and 1 at 2.67 Å) and 4 Ti (2 at 2.61 and 2 at 2.82 Å)", "As2": "4 Pd (1 at 2.44, 2 at 2.54 and 1 at 2.64 Å), 4 Ti (2 at 2.68 and 2 at 2.78 Å) and 1 Hf at 2.76 Å", "As3": "4 Pd (2 at 2.48, 1 at 2.51 and 1 at 2.62 Å), 1 Ti at 2.69 Å and 2 Hf at 2.70 Å", "As4": "4 Pd (1 at 2.47, 2 at 2.53 and 1 at 2.76 Å), 1 Ti at 2.53 Å and 2 Hf at 2.89 Å"}, "shortest_distances_of_other_pairs_Å": {"Hf–Hf": 3.85}, "lowest_mixture_of_other_formulas": [{"formula": "HfPd5As", "space_group": "P4/mmm", "share_of_atoms": 0.387, "formation_energy_eV_per_atom": -0.684, "structure_is_from": "Alexandria"}, {"formula": "TiAs", "space_group": "P6_3/mmc", "share_of_atoms": 0.364, "formation_energy_eV_per_atom": -1.06, "structure_is_from": "the Materials Project"}, {"formula": "Hf3Pd4As4", "space_group": "Pm", "share_of_atoms": 0.13, "formation_energy_eV_per_atom": -0.847, "structure_is_from": "OQMD"}, {"formula": "PdAs2", "space_group": "Pa-3", "share_of_atoms": 0.119, "formation_energy_eV_per_atom": -0.345, "structure_is_from": "the Materials Project"}], "energy_above_that_mixture_meV_per_atom": 19}, "notes_on_the_results": {"notes": ["Through its 5 As, Hf shares edges with 2 Hf, 2 Ti and 6 Pd, and corners with 4 Ti and 8 Pd. Through its 5 As, Ti1 shares edges with 2 Hf, 4 Ti and 6 Pd, and corners with 4 Ti (Ti–As–Ti 138 to 140°) and 8 Pd. Through its 5 As, Ti2 shares edges with 4 Ti and 6 Pd, and corners with 4 Hf, 4 Ti (Ti–As–Ti 138 to 140°) and 8 Pd. Through their 4 As, Pd1 and Pd2 each share edges with 1 Hf, 4 Ti and 2 Pd, and corners with 3 Hf, 2 Ti and 8 Pd (Pd–As–Pd 99 to 130°). Through its 4 As, Pd3 shares edges with 2 Hf, 2 Ti and 2 Pd, and corners with 6 Ti and 8 Pd (Pd–As–Pd 99 to 128°). Through its 4 As, Pd4 shares edges with 2 Hf, 2 Ti and 2 Pd, and corners with 2 Hf, 6 Ti and 8 Pd (Pd–As–Pd 99 to 130°).", "The formation energy is relative to hcp Hf, ω-Ti (lower in r²SCAN than its usual form), fcc Pd (ferromagnetic in r²SCAN, unlike the real metal; the moments lower that metal by about 10 meV per Pd atom) and black As (not its usual form).", "No lower state came from starting with parallel spins.", "It has no gap, as the valence and conduction bands overlap, by at least 0.23 eV.", "With spin–orbit coupling it has no gap, as the valence and conduction bands overlap by at least 0.19 eV. Without it there is none, as they overlap by at least 0.23 eV. The two overlaps come from different k-points, so a change in them needn't all be the coupling's."]}, "run_times": {"relaxation_and_ground_state": ["The learned potential PET-MAD, first guess at the structure, which DFT may not use (11 atoms): 15 s on 4 vCPUs (Intel Xeon).", "r²SCAN single point, 2 runs (11 atoms): 26 s (168 k-points, light settings) and 32 s (54 k-points, spin-polarised) on 4 vCPUs (AMD EPYC).", "r²SCAN single point, 3 runs (11 atoms): from 14 s (168 k-points, spin-polarised, light settings) to 20 s (480 k-points) on 16 vCPUs (AMD EPYC), summing to 51 s.", "r²SCAN relaxation (11 atoms, 200 k-points, 6 steps): 26 s on 16 vCPUs (AMD EPYC).", "r²SCAN single point with band energies, 4 runs (11 atoms, 240 k-points): from 15 s (bands at 20 k-points) to 86 s (bands at 1,109 k-points) on 16 vCPUs (AMD EPYC), summing to 2.8 min.", "r²SCAN single point with density of states (11 atoms, 96 k-points, 768-point k-mesh for the density of states): 20 s on 16 vCPUs (AMD EPYC).", "r²SCAN+SOC single point with density of states (11 atoms, 96 k-points, 768-point k-mesh for the density of states): 2.7 min on 16 vCPUs (AMD EPYC).", "r²SCAN+SOC single point with band energies (11 atoms, 96 k-points, bands at 14 k-points): 33 s on 16 vCPUs (AMD EPYC).", "Together these used 2.1 vCPU-hours."]}}